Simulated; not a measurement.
{"formula": "SrAgP", "space_group": "P6_3/mmc", "property": "point defect", "of": {"defect": "O on P's site"}, "method": {"name": "HSE06 supercell at one k-point, with the atoms held where r²SCAN left them after a search in PBEsol, and corrected for its size", "program": "VASP 6.6.1, with our DFT code for the band gap and the permittivities, our DFT code for the step to the valence-band top, and pydefect 0.10.1 for the correction", "known_error": "Twenty donors' levels were 0.13 eV from measured ones on average, but the eight deeper than 0.1 eV were 0.3 off and the worst 1.2. Any check of this hybrid's levels against measurement, here or in the notes, used r²SCAN's step from the supercell's highest filled level to the valence-band top. None was repeated with the hybrid's own step, which is used here. That step is calculated in our DFT code, and is taken to be the same in VASP."}, "notes": ["Charges from +1 to −3 were calculated, in a supercell of 48 atoms whose images lie 11.3 Å apart. There, at one mean-value k-point, away from Γ, VASP relaxed 20 defect structures with PBEsol, and then, with r²SCAN, the best at each charge that the defect held. A relaxation stops, often at its first step in the second functional, once it is predicted to gain under 4 meV more in the first or 8 meV in the second, and that gain is counted. One that runs out of steps may have up to 50 meV left. The size correction (after Kumagai and Oba) uses a static permittivity of 20 to 24 by axis.", "Only the nearest neighbours are listed, so longer bonds may be left out."], "caution": "Some of these results are doubtful; see the notes after them.", "values": {"host_band_gap_eV": 0.89, "stable_charges": [1, 0, -1], "transition_levels": [{"charges": "+1/0", "above_valence_band_eV": 0.18, "below_conduction_band_eV": 0.71}, {"charges": "0/-1", "above_valence_band_eV": 0.39, "below_conduction_band_eV": 0.5}]}, "structure": {"cell": {"a": 4.407, "c": 8.321}, "sites": [["Sr", "2a", 0, 0, 0], ["Ag", "2c", "1/3", "2/3", 0.25], ["P", "2d", "1/3", "2/3", 0.75]], "relaxed_in": "r²SCAN", "starting_structure": "a measured one from the Crystallography Open Database"}, "ground_state": {"method": "r²SCAN", "program": "our DFT code", "energy_above_hull_meV_per_atom": 0, "magnetic_order": "none"}, "notes_on_the_results": {"notes": ["VASP then ran HSE06 on five of the defect's structures and on the perfect cell, with the atoms held. Those are the states that were stable in r²SCAN or might become so, and the hybrid hasn't tested any other charge. The valence-band top is the perfect cell's highest level, moved by HSE06's own step from its k-point to the true top, and the gap of 0.9 eV is HSE06's by our DFT code. The step from the perfect cell's highest filled level to the valence-band top is 0.59 eV, by two HSE06 runs in our DFT code on r²SCAN's structures: the perfect supercell at its one k-point, and the crystal's own cell on a k-mesh. Having only one k-point shifts that level, usually downwards through the exact exchange, and counting the step from it cancels that error.", "As the Fermi level rises through the gap, the defect's charge goes from +1 to 0, then −1. (+1/0) lies 0.18 eV above the valence-band top and 0.71 eV below the conduction-band bottom. (0/−1) lies 0.39 eV above the valence-band top and 0.50 eV below the conduction-band bottom.", "Counting from the valence-band top, the study from r²SCAN's energies, in the same gap, has (+1/0) at 0.25 eV; (0/−1) at 0.44 eV.", "At a charge of +1, it has 3 Sr at 2.41 Å, where P had 3 Ag at 2.54 Å and 6 Sr at 3.29 Å (of which 3 Sr are now 4.29 to 4.31 Å away and 3 Ag are now 3.07 to 3.18 Å away), and lies 1.2 Å off the site. At a charge of 0, with one unpaired electron and 39% of the atoms' spin on one O and two Ag, it has 3 Sr at 2.36 Å and 1 Ag at 2.54 Å, where P had 3 Ag at 2.54 Å and 6 Sr at 3.29 Å (of which 3 Sr are now 4.56 to 4.60 Å away and 3 Ag are now 3.23 Å away), and lies 1.6 Å off the site. At a charge of −1, it has 3 Sr at 2.33 to 2.35 Å and 1 Ag at 2.39 Å, where P had 3 Ag at 2.54 Å and 6 Sr at 3.29 Å (of which 3 Sr are now 4.72 to 4.78 Å away and 3 Ag are now 3.14 to 3.27 Å away), and lies 1.8 Å off the site.", "Not every starting structure settled in the search for a distortion that traps a hole at a charge of −1, so a lower state at a charge of 0 may have been missed.", "The charge 0 is stable by only 0.11 eV, which is within this method's error, so it may not be stable at all.", "The remaining notes are on the crystal's structure and ground state.", "At its size, the gap in r²SCAN is typically 20 to 40% too narrow, by our tests, and can be under half the real one."]}, "run_times": {"this_property": ["Our DFT code, r²SCAN single point (6 atoms, 75 k-points): 5 s on 4 vCPUs (AMD EPYC).", "Our DFT code, HSE06 single point with band energies (6 atoms, 144 k-points, bands at 1 k-point): 20 s on 16 vCPUs (AMD EPYC).", "Our DFT code, r²SCAN single point with band energies (6 atoms, 196 k-points, bands at 4 k-points): 8 s on 4 vCPUs (AMD EPYC).", "Our DFT code, r²SCAN DFPT Γ-point phonons, permittivity and Born charges with their ground state (6 atoms, 405 k-points, further k-points of its own for the field's response): 49 s on 16 vCPUs (AMD EPYC).", "pydefect, finite-size charge corrections, 26 runs: 2 to 3 s each on 4 vCPUs (AMD EPYC), summing to 57 s.", "Our DFT code, HSE06 single point of the perfect supercell for the step to the valence-band top (48 atoms, 1 k-point): 23 s on 16 vCPUs (Intel Xeon).", "Our DFT code, HSE06 single point with band edges for the step to the valence-band top (6 atoms, 147 k-points): 19 s on 16 vCPUs (Intel Xeon).", "Its runs, timed or not, include those on the perfect crystal, and the semilocal search for the defect's structures."]}}